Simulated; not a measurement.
{"formula": "KMnTe2", "space_group": "I-4m2", "property": "plasma frequency and Fermi velocity", "method": {"name": "r²SCAN+rVV10", "program": "The DFT code and BoltzTraP2 26.3.1", "known_error": "In our tests on 28 metals, its plasma frequencies missed the measured ones by 13% in the median and were mostly too high, most of all in the magnets Fe and FeSn, at 1.7 and 2.6 times the measured."}, "notes": ["BoltzTraP2 interpolated the bands from 161 irreducible k-points. The sums over the Fermi surface are at 300 K, without spin–orbit coupling. The plasma frequency is Drude's, unscreened. All electrons are taken to have one mean free path λ, which isn't calculated. Correlations that make electrons heavier are left out.", "These are the figures of the magnetic order that is given, and can change much with that order.", "The remaining notes are on the crystal's structure and ground state.", "r²SCAN+rVV10 can give a metal moments that are too large, or that the real one lacks, and can choose the wrong order."], "caution": "The crystal's structure or ground state is in some doubt; see the notes after the results.", "structure": {"cell": {"a": 4.232, "c": 14.614}, "sites": [["K", "2a", 0, 0, 0], ["Mn", "2c", 0, 0.5, 0.25], ["Te", "4e", 0, 0, 0.359]], "relaxed_in": "r²SCAN+rVV10", "starting_structure": "a calculated one from the Materials Project"}, "values": {"plasma_frequency_eV": 2.48, "rms_fermi_velocity_1e5_m_per_s": 4.57, "resistivity_times_mean_free_path_1e-16_ohm_m2": 38.0, "lowest_plasma_frequency_eV": 1.8, "highest_plasma_frequency_eV": 2.76, "resistivity_times_mean_free_path_along_best_axis_1e-16_ohm_m2": 30.9, "resistivity_times_mean_free_path_along_worst_axis_1e-16_ohm_m2": 70.6, "spin_polarisation_of_current_percent": 100}, "ground_state": {"method": "r²SCAN+rVV10", "program": "dft", "energy_above_hull_meV_per_atom": 125, "magnetic_order": "ferromagnetic"}, "notes_on_the_results": {"notes": ["The plasma frequency is 2.76 eV in the ab plane and 1.80 along c, with a root mean square of 2.48.", "The resistivity times λ is 30.9 × 10⁻¹⁶ Ω m² in the ab plane and 70.6 along c, with a harmonic mean of 38.0.", "The mean plasma frequency is 2.48 eV for the majority spin and 0.00 eV for the minority spin, which add in squares. In these sums the two spins have 0.37 and 0.00 states per eV and atom. With one relaxation time, the current's spin polarisation is 100%, in favour of the majority spin.", "The remaining notes are on the crystal's structure and ground state.", "The Mn ions lie on a symmetry axis and, by a rough count from the net moment, may have their d level partly filled, and no run started from a Jahn–Teller distortion that alternates from ion to ion. So r²SCAN+rVV10 could have missed a gap that needs such a distortion, or an order of the orbitals or charges."]}, "run_times": {"this_property": ["r²SCAN+rVV10 single point with band energies, 3 runs (4 atoms, 2,048 k-points, spin-polarised): from 20 s (bands at 65 k-points) to 33 s (bands at 320 k-points) on 16 vCPUs (AMD EPYC), summing to 80 s.", "BoltzTraP2, band interpolation and Boltzmann transport, 2 runs (4 atoms, 4 bands): 4 s (65 irreducible k-points) and 4 s (161 irreducible k-points) on 4 vCPUs (Intel Xeon).", "Together these used 22 vCPU-minutes."]}}